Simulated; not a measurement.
{"subject": "Diffusion of Ag in place of Al, with one Al vacancy, along the Σ5 (310)[001] symmetric tilt boundary of CuAl2 (θ phase)", "series": ["Vacancies, alone or with a guest, diffusing along the Σ5 (310)[001] symmetric tilt boundary of CuAl2 (θ phase), in which the moving element changes", "Diffusion of Ag in place of Al, with one Al vacancy, along grain boundaries of CuAl2 (θ phase), in which the boundary changes"], "method": "Plane-wave PAW r²SCAN, at a cutoff of 450 eV, with no spin–orbit coupling, zero-point energy, tunnelling or entropy. The periodic cell has 168 sites and one defect, 9.6 Å from its images. Its size is fixed, as are the atoms at its second boundary, 13.4 Å away. The perfect crystal's cell has 96 sites, and meshes that are about as dense. A learned potential proposed the defect's forms and the hops between them, some of several atoms at once, within about 4.5 Å of the boundary. An optimiser of ours then relaxed on r²SCAN's forces the forms that might be lowest, and the forms and saddles of the lowest routes, aiming at 0.03 eV/Å, on 4 k-points and with a Gaussian smearing of 0.25 eV. Those runs had no spin. It passed by those of the host's hops that the potential, corrected by the case's DFT results, put about 0.3 eV or more under their route's top. Hops in which atoms pass from site to site in a ring round the cell, or that take an antisite about half its width from the rest of the defect, were left out. Each relaxed hop was traced from end to end, in steps that move no atom by more than about 1 Å, so a short one may have no points but its ends and its top. No frequencies were calculated. Each energy is a single point on 23 k-points, with a search for lower electronic states, extrapolated from a smearing of 0.15 eV. There the program solves a few k-points and interpolates to the rest, and the search's trials take a coarser mesh. The other methods are such single points on r²SCAN's deciding structures, on 23 k-points, scaled to their own volume of CuAl2: PBEsol (360 eV, lengths × 1.0011) and RPBE (360 eV, lengths × 1.0199). Lengths, charges and moments are r²SCAN's. A route is a chain of hops that carries Ag on without end, at least partly along the named direction, and its migration barrier is its highest point over that defect's lowest form. A guest and its vacancy or extra atom travel together, within about half the cell's width, so routes on which they part are left out. Of the host's atoms only Al was sent from site to site, so forms and routes with antisites weren't sought, though any that turned up count. They could raise or lower the barrier. Each migration barrier counts from the lowest state in its own cell, so where the boundary binds the mover it can have a higher one than the crystal and still carry more.", "known_errors": "In random cases without a gap, a second search, twice as hard and on another potential, changed the easiest direction's value by 0.03 eV on average (2% of the mean value), and by over 0.1 eV in 4 of 32, and the other direction's by 0.02 eV on average (1% of the mean value), and by over 0.1 eV in 3 of 32. In tests, mostly of metals' grain boundaries, a new search in a cell of about twice the area changed the easiest direction's value by 0.15 eV on average (8% of the mean value), and by over 0.1 eV in 7 of 12, and the other direction's by 0.13 eV on average (6% of the mean value), and by over 0.1 eV in 3 of 11. One ordered boundary or interface at 0 K isn't a real one, which is more disordered and has many routes. ", "lab_check": "Too few measurements could be compared to pass or fail our migration barriers in conducting compounds. The mean error of r²SCAN was 1.56 eV for 3 loosely measured activation energies of guests in films of TiN (205% of their size, with all of ours too high). Such measurements disagree widely, and a film may have open gaps between its grains.", "clean_boundary": {"method": "r²SCAN", "crystal": "θ phase", "sigma": 5, "disorientation_deg": 36.87, "energy_J_m2": 0.273, "excess_volume_A": 0.07, "work_of_separation_J_m2": 2.49, "roomiest_hole_radius_A": 1.96, "roomiest_hole_radius_in_the_bulk_A": 1.85, "repeat_in_coincidence_cells": 1, "found_by": "A search of 829 trials on interatomic potentials, ranked by the learned PET-MAD, varied the grains' slide, the boundary's number of atoms and its repeat, at the crystal's composition. r²SCAN relaxed the lowest candidates, and this is the lowest of those that ended soundly, or the simplest that ties with it."}, "in_the_perfect_crystal": [{"defect": "Ag in place of Al, with one Al vacancy", "searched": {"PET-MAD": {"starts": 122, "forms": 24, "paths": 81}, "r²SCAN": {"forms": 5, "paths": 6, "further_tops_looked_at": 2}}, "forms": [{"form": "A", "Ag": {"neighbours_A": {"Cu": [2.76, 2.76, 2.76, 2.76], "Al": [2.91, 2.91, 2.92, 2.92, 3.04, 3.04, 3.07, 3.07]}, "next_atom_beyond_those_A": 3.62, "Voronoi_volume_A3": 19.2, "from_the_nearest_Al_site_A": 0.48, "Bader_charge_e": -0.27}, "emptiest_Al_site_before_it_was_emptied": {"neighbours_A": {"Cu": [2.56, 2.56, 2.56, 2.56], "Al": [2.7, 2.85, 2.85, 3.07, 3.07, 3.07, 3.07, 3.19, 3.19, 3.19, 3.19]}, "next_atom_beyond_those_A": 4.24, "Voronoi_volume_A3": 15.6}, "nearest_atom_to_that_site_now_A": 2.22, "Ag_to_that_A": 2.22, "over_the_lowest_form_eV": {"r²SCAN": 0.0}}, {"form": "B", "Ag": {"neighbours_A": {"Cu": [2.62, 2.62, 2.69, 2.7], "Al": [2.71, 2.91, 2.92, 2.92, 3.16, 3.17, 3.2, 3.2, 3.22, 3.23]}, "next_atom_beyond_those_A": 4.14, "Voronoi_volume_A3": 17.5, "from_the_nearest_Al_site_A": 0.17, "Bader_charge_e": -0.47}, "emptiest_Al_site_before_it_was_emptied": {"neighbours_A": {"Cu": [2.56, 2.56, 2.56, 2.56], "Al": [2.7, 2.85, 2.85, 3.07, 3.07, 3.07, 3.07, 3.19, 3.19, 3.19, 3.19]}, "next_atom_beyond_those_A": 4.24, "Voronoi_volume_A3": 15.6}, "nearest_atom_to_that_site_now_A": 2.61, "Ag_to_that_A": 2.71, "over_the_lowest_form_eV": {"r²SCAN": 0.19}}, {"form": "C", "Ag": {"neighbours_A": {"Al": [2.67, 2.89, 2.89, 2.99, 3.0, 3.0, 3.0, 3.12, 3.13, 3.34, 3.34], "Cu": [2.67, 2.67, 2.68, 2.68]}, "next_atom_beyond_those_A": 4.1, "Voronoi_volume_A3": 16.1, "from_the_nearest_Al_site_A": 0.18, "Bader_charge_e": -0.61}, "emptiest_Al_site_before_it_was_emptied": {"neighbours_A": {"Cu": [2.56, 2.56, 2.56, 2.56], "Al": [2.7, 2.85, 2.85, 3.07, 3.07, 3.07, 3.07, 3.19, 3.19, 3.19, 3.19]}, "next_atom_beyond_those_A": 4.24, "Voronoi_volume_A3": 15.6}, "nearest_atom_to_that_site_now_A": 2.59, "Ag_to_that_A": 5.42, "over_the_lowest_form_eV": {"r²SCAN": 0.27}}, {"form": "D", "Ag": {"neighbours_A": {"Cu": [2.66, 2.66, 2.67, 2.67], "Al": [2.66, 2.91, 2.92, 3.01, 3.01, 3.02, 3.02, 3.15, 3.15, 3.25, 3.26]}, "next_atom_beyond_those_A": 4.14, "Voronoi_volume_A3": 16.1, "from_the_nearest_Al_site_A": 0.09, "Bader_charge_e": -0.58}, "emptiest_Al_site_before_it_was_emptied": {"neighbours_A": {"Cu": [2.56, 2.56, 2.56, 2.56], "Al": [2.7, 2.85, 2.85, 3.07, 3.07, 3.07, 3.07, 3.19, 3.19, 3.19, 3.19]}, "next_atom_beyond_those_A": 4.24, "Voronoi_volume_A3": 15.6}, "nearest_atom_to_that_site_now_A": 2.59, "Ag_to_that_A": 4.79, "over_the_lowest_form_eV": {"r²SCAN": 0.28}}], "main_hops": [{"hop": 1, "between_forms": ["B", "B"], "atoms_that_move_A": [["Ag", 2.58]], "Ag_at_the_top": {"neighbours_A": {"Cu": [2.46, 2.47], "Al": [2.76, 2.76, 2.77, 2.77]}, "next_atom_beyond_those_A": 3.23, "Voronoi_volume_A3": 19.6, "Bader_charge_e": -0.42}, "top_over_its_two_ends_eV": {"r²SCAN": [0.42, 0.42]}, "top_over_the_lowest_form_eV": {"r²SCAN": 0.61}}, {"hop": 2, "between_forms": ["B", "D"], "atoms_that_move_A": [["Al", 2.64]], "Al_at_the_top": {"neighbours_A": {"Cu": [2.33, 2.33]}, "next_atom_beyond_those_A": 2.76, "Voronoi_volume_A3": 19.1, "Bader_charge_e": 1.22}, "top_over_its_two_ends_eV": {"r²SCAN": [0.58, 0.48]}, "top_over_the_lowest_form_eV": {"r²SCAN": 0.76}}, {"hop": 3, "between_forms": ["C", "D"], "atoms_that_move_A": [["Al", 2.62]], "Al_at_the_top": {"neighbours_A": {"Al": [2.8, 2.8, 2.81, 2.81, 2.94, 2.95], "Cu": [3.19, 3.19, 3.19, 3.19, 3.21, 3.21, 3.21, 3.22]}, "next_atom_beyond_those_A": 3.7, "Voronoi_volume_A3": 19.9, "Bader_charge_e": 0.46}, "top_over_its_two_ends_eV": {"r²SCAN": [0.53, 0.51]}, "top_over_the_lowest_form_eV": {"r²SCAN": 0.79}}, {"hop": 4, "between_forms": ["C", "one that isn't listed"], "atoms_that_move_A": [["Al", 2.62]], "Al_at_the_top": {"neighbours_A": {"Cu": [2.33, 2.33]}, "next_atom_beyond_those_A": 2.78, "Voronoi_volume_A3": 19.1, "Bader_charge_e": 1.24}, "top_over_the_lowest_form_eV": {"r²SCAN": 0.8}}], "lowest_route_in_any_direction": {"hops_in_a_repeat": 10, "repeat_A": 4.87, "highest_hop": 4, "migration_barrier_eV": {"r²SCAN": 0.8, "PBEsol": 0.69, "RPBE": 0.77}}}], "at_the_boundary": [{"defect": "Ag in place of Al, with one Al vacancy", "searched": {"PET-MAD": {"starts": 696, "forms": 292, "paths": 532}, "r²SCAN": {"forms": 28, "paths": 17, "further_tops_looked_at": 15}}, "forms": [{"form": "A", "Ag": {"height_A": 0.0, "neighbours_A": {"Cu": [2.71, 2.72, 3.02, 3.03], "Al": [2.78, 2.84, 2.85, 2.85, 3.02, 3.03, 3.03]}, "next_atom_beyond_those_A": 3.38, "Voronoi_volume_A3": 18.4, "from_the_nearest_Al_site_A": 0.39, "Bader_charge_e": -0.49}, "emptiest_Al_site_before_it_was_emptied": {"height_A": 0.0, "neighbours_A": {"Cu": [2.38, 2.38, 2.38, 2.38]}, "next_atom_beyond_those_A": 2.66, "Voronoi_volume_A3": 13.7}, "nearest_atom_to_that_site_now_A": 2.27, "Ag_to_that_A": 2.36, "over_the_lowest_form_eV": {"r²SCAN": 0.0}}, {"form": "B", "Ag": {"height_A": 0.0, "neighbours_A": {"Cu": [2.62, 2.75], "Al": [2.67, 2.67, 2.68, 2.78, 2.78, 3.02, 3.02, 3.08, 3.09, 3.3]}, "next_atom_beyond_those_A": 3.92, "Voronoi_volume_A3": 17.0, "from_the_nearest_Al_site_A": 0.26, "Bader_charge_e": -1.23}, "emptiest_Al_site_before_it_was_emptied": {"height_A": 0.0, "neighbours_A": {"Al": [2.66, 2.66, 2.85, 2.85, 2.99, 3.07, 3.07], "Cu": [2.83, 2.83, 2.83, 2.83]}, "next_atom_beyond_those_A": 3.35, "Voronoi_volume_A3": 17.2}, "nearest_atom_to_that_site_now_A": 2.25, "Ag_to_that_A": 2.84, "over_the_lowest_form_eV": {"r²SCAN": 0.01}}, {"form": "C", "Ag": {"height_A": 0.0, "neighbours_A": {"Al": [2.62, 2.73, 2.74, 2.79, 2.97, 2.97, 3.14, 3.2], "Cu": [2.89, 2.89, 3.1, 3.11]}, "next_atom_beyond_those_A": 3.58, "Voronoi_volume_A3": 18.2, "from_the_nearest_Al_site_A": 0.37, "Bader_charge_e": -0.86}, "emptiest_Al_site_before_it_was_emptied": {"height_A": 0.0, "neighbours_A": {"Cu": [2.54, 2.54], "Al": [2.64, 2.64, 2.88, 2.88, 2.88, 2.88, 2.95, 2.95, 3.07, 3.07, 3.07]}, "next_atom_beyond_those_A": 3.99, "Voronoi_volume_A3": 15.5}, "nearest_atom_to_that_site_now_A": 2.47, "Ag_to_that_A": 2.7, "over_the_lowest_form_eV": {"r²SCAN": 0.09}}, {"form": "D", "Ag": {"height_A": 0.0, "neighbours_A": {"Al": [2.62, 2.73, 2.73, 2.79, 2.98, 2.99, 3.15, 3.2], "Cu": [2.89, 2.89, 3.1, 3.1]}, "next_atom_beyond_those_A": 3.57, "Voronoi_volume_A3": 18.2, "from_the_nearest_Al_site_A": 0.38, "Bader_charge_e": -0.85}, "emptiest_Al_site_before_it_was_emptied": {"height_A": 0.0, "neighbours_A": {"Cu": [2.54, 2.54], "Al": [2.64, 2.64, 2.88, 2.88, 2.88, 2.88, 2.95, 2.95, 3.07, 3.07, 3.07]}, "next_atom_beyond_those_A": 3.99, "Voronoi_volume_A3": 15.5}, "nearest_atom_to_that_site_now_A": 2.47, "Ag_to_that_A": 2.69, "over_the_lowest_form_eV": {"r²SCAN": 0.1}}, {"form": "E", "Ag": {"height_A": 0.16, "neighbours_A": {"Al": [2.6, 2.68, 2.74, 2.82, 2.87, 3.01, 3.13, 3.29], "Cu": [2.87, 2.88, 3.05, 3.1]}, "next_atom_beyond_those_A": 3.38, "Voronoi_volume_A3": 17.6, "from_the_nearest_Al_site_A": 0.24, "Bader_charge_e": -0.82}, "emptiest_Al_site_before_it_was_emptied": {"height_A": 2.27, "neighbours_A": {"Cu": [2.52, 2.52, 2.54, 2.54], "Al": [2.64, 2.83, 2.83, 2.85, 3.11, 3.13, 3.13, 3.13]}, "next_atom_beyond_those_A": 3.27, "Voronoi_volume_A3": 15.4}, "nearest_atom_to_that_site_now_A": 2.43, "Ag_to_that_A": 3.17, "over_the_lowest_form_eV": {"r²SCAN": 0.56}}, {"form": "F", "Ag": {"height_A": 0.3, "neighbours_A": {"Al": [2.65, 2.65, 2.7, 2.88, 2.97, 2.98, 3.08, 3.09, 3.13], "Cu": [2.81, 2.81, 3.18, 3.19]}, "next_atom_beyond_those_A": 3.55, "Voronoi_volume_A3": 17.5, "from_the_nearest_Al_site_A": 0.34, "Bader_charge_e": -0.79}, "emptiest_Al_site_before_it_was_emptied": {"height_A": 3.62, "neighbours_A": {"Cu": [2.54, 2.54, 2.56, 2.56], "Al": [2.68, 2.83, 2.83, 3.04, 3.04, 3.06, 3.06, 3.15, 3.18, 3.27]}, "next_atom_beyond_those_A": 3.62, "Voronoi_volume_A3": 15.6}, "nearest_atom_to_that_site_now_A": 2.56, "Ag_to_that_A": 3.33, "over_the_lowest_form_eV": {"r²SCAN": 0.71}}, {"form": "G", "Ag": {"height_A": 2.09, "neighbours_A": {"Al": [2.55, 2.82, 2.85, 2.95, 2.98, 3.04, 3.08, 3.24, 3.24, 3.26], "Cu": [2.64, 2.64, 2.67, 2.67]}, "next_atom_beyond_those_A": 3.99, "Voronoi_volume_A3": 15.9, "from_the_nearest_Al_site_A": 0.2}, "emptiest_Al_site_before_it_was_emptied": {"height_A": 0.0, "neighbours_A": {"Cu": [2.38, 2.38, 2.38, 2.38]}, "next_atom_beyond_those_A": 2.66, "Voronoi_volume_A3": 13.7}, "nearest_atom_to_that_site_now_A": 1.78, "Ag_to_that_A": 2.76, "host_atoms_well_off_their_sites": 1, "over_the_lowest_form_eV": {"r²SCAN": 0.75}}, {"form": "H", "Ag": {"height_A": 2.09, "neighbours_A": {"Al": [2.55, 2.82, 2.87, 2.88, 3.16, 3.18, 3.18, 3.19, 3.22, 3.26, 3.27], "Cu": [2.64, 2.65, 2.66, 2.66]}, "next_atom_beyond_those_A": 4.21, "Voronoi_volume_A3": 16.1, "from_the_nearest_Al_site_A": 0.18, "Bader_charge_e": -0.69}, "emptiest_Al_site_before_it_was_emptied": {"height_A": 2.25, "neighbours_A": {"Cu": [2.56, 2.56, 2.57, 2.57], "Al": [2.71, 2.88, 2.88, 2.95, 3.08, 3.08, 3.08, 3.08]}, "next_atom_beyond_those_A": 3.22, "Voronoi_volume_A3": 15.7}, "nearest_atom_to_that_site_now_A": 2.59, "Ag_to_that_A": 5.79, "over_the_lowest_form_eV": {"r²SCAN": 0.94}}, {"form": "I", "Ag": {"height_A": 4.24, "neighbours_A": {"Al": [2.64, 2.9, 2.91, 2.91, 2.92, 3.0, 3.0, 3.12, 3.37, 3.38], "Cu": [2.66, 2.66, 2.71, 2.71]}, "next_atom_beyond_those_A": 4.06, "Voronoi_volume_A3": 16.5, "from_the_nearest_Al_site_A": 0.2}, "emptiest_Al_site_before_it_was_emptied": {"height_A": 2.27, "neighbours_A": {"Cu": [2.52, 2.52, 2.54, 2.54], "Al": [2.64, 2.83, 2.83, 2.85, 3.11, 3.13, 3.13, 3.13]}, "next_atom_beyond_those_A": 3.27, "Voronoi_volume_A3": 15.4}, "nearest_atom_to_that_site_now_A": 2.41, "Ag_to_that_A": 2.99, "over_the_lowest_form_eV": {"r²SCAN": 1.01}}, {"form": "J", "Ag": {"height_A": 2.24, "neighbours_A": {"Al": [2.61, 2.74, 2.8, 2.81, 3.08, 3.1, 3.12], "Cu": [2.62, 2.62, 2.62, 2.63]}, "next_atom_beyond_those_A": 3.27, "Voronoi_volume_A3": 16.1, "from_the_nearest_Al_site_A": 0.04, "Bader_charge_e": -0.74}, "emptiest_Al_site_before_it_was_emptied": {"height_A": 4.22, "neighbours_A": {"Cu": [2.55, 2.55, 2.56, 2.56], "Al": [2.7, 2.86, 2.86, 3.05, 3.05, 3.06, 3.06, 3.13, 3.13, 3.2, 3.23]}, "next_atom_beyond_those_A": 4.2, "Voronoi_volume_A3": 15.4}, "nearest_atom_to_that_site_now_A": 2.57, "Ag_to_that_A": 3.17, "over_the_lowest_form_eV": {"r²SCAN": 1.01}}], "main_hops": [{"hop": 1, "between_forms": ["D", "B"], "atoms_that_move_A": [["Ag", 2.46]], "Ag_at_the_top": {"height_A": 0.01, "neighbours_A": {"Al": [2.59, 2.6, 2.6, 2.66, 2.67]}, "next_atom_beyond_those_A": 3.06, "Voronoi_volume_A3": 20.8, "Bader_charge_e": -1.22}, "top_over_its_two_ends_eV": {"r²SCAN": [0.37, 0.46]}, "top_over_the_lowest_form_eV": {"r²SCAN": 0.47}}, {"hop": 2, "between_forms": ["E", "F"], "atoms_that_move_A": [["Al", 2.57]], "Al_at_the_top": {"height_A": 2.71, "neighbours_A": {"Cu": [2.34, 2.36]}, "next_atom_beyond_those_A": 2.83, "Voronoi_volume_A3": 18.6, "Bader_charge_e": 1.29}, "top_over_its_two_ends_eV": {"r²SCAN": [0.57, 0.42]}, "top_over_the_lowest_form_eV": {"r²SCAN": 1.13}}, {"hop": 3, "between_forms": ["one that isn't listed", "F"], "atoms_that_move_A": [["Al", 2.56]], "Al_at_the_top": {"height_A": 2.72, "neighbours_A": {"Cu": [2.33, 2.36]}, "next_atom_beyond_those_A": 2.82, "Voronoi_volume_A3": 18.6, "Bader_charge_e": 1.29}, "top_over_the_lowest_form_eV": {"r²SCAN": 1.13}}, {"hop": 4, "between_forms": ["J", "I"], "atoms_that_move_A": [["Ag", 3.03]], "Ag_at_the_top": {"height_A": 3.62, "neighbours_A": {"Al": [2.47, 2.56, 2.57], "Cu": [2.55, 2.55, 2.84, 2.86]}, "next_atom_beyond_those_A": 3.48, "Voronoi_volume_A3": 18.9}, "top_over_its_two_ends_eV": {"r²SCAN": [0.58, 0.58]}, "top_over_the_lowest_form_eV": {"r²SCAN": 1.59}}, {"hop": 5, "between_forms": ["J", "one that isn't listed"], "atoms_that_move_A": [["Al", 2.72]], "Al_at_the_top": {"height_A": 3.81, "neighbours_A": {"Cu": [2.32, 2.34]}, "next_atom_beyond_those_A": 2.78, "Voronoi_volume_A3": 18.8, "Bader_charge_e": 1.24}, "top_over_the_lowest_form_eV": {"r²SCAN": 1.61}}, {"hop": 6, "between_forms": ["H", "G"], "atoms_that_move_A": [["Al", 3.01], ["Al", 1.61]], "Al_at_the_top": {"height_A": 1.86, "neighbours_A": {"Cu": [2.33, 2.61, 3.1, 3.12], "Al": [2.6, 2.69, 2.79, 2.82, 2.85]}, "next_atom_beyond_those_A": 3.46, "Voronoi_volume_A3": 18.5}, "top_over_its_two_ends_eV": {"r²SCAN": [0.73, 0.92]}, "top_over_the_lowest_form_eV": {"r²SCAN": 1.67}}], "lowest_route_along_[001]": {"hops_in_a_repeat": 8, "repeat_A": {"[001]": 4.8, "[1-30]": 0.0}, "highest_hop": 3, "migration_barrier_eV": {"r²SCAN": 1.13, "PBEsol": 1.03, "RPBE": 1.04}}, "lowest_route_along_[1-30]": {"hops_in_a_repeat": 22, "repeat_A": {"[001]": 2.4, "[1-30]": 9.49}, "highest_hop": 6, "migration_barrier_eV": {"r²SCAN": 1.67, "PBEsol": 1.64, "RPBE": 1.45}}}], "result": {"in the perfect crystal": {"migration_barrier_eV": {"r²SCAN": 0.8, "PBEsol": 0.69, "RPBE": 0.77}}, "along [001]": {"migration_barrier_eV": {"r²SCAN": 1.13, "PBEsol": 1.03, "RPBE": 1.04}}, "along [1-30]": {"migration_barrier_eV": {"r²SCAN": 1.67, "PBEsol": 1.64, "RPBE": 1.45}}, "segregation_energy_eV_negative_if_bound": {"r²SCAN": -0.91, "PBEsol": -0.95, "RPBE": -0.84}, "easiest_top_over_the_lowest_state_in_the_perfect_crystal_eV": {"r²SCAN": 0.22, "PBEsol": 0.08, "RPBE": 0.19}, "easiest_direction_less_the_perfect_crystal_eV": {"r²SCAN": 0.33, "PBEsol": 0.34, "RPBE": 0.27}, "agreement": "The methods agree on the sign. In r²SCAN, PBEsol and RPBE the migration barrier is higher along the boundary. They span 0.07 eV, or 21% of the largest.", "with_the_segregation_energy_counted": {"about": "That difference plus the segregation energy is the change in the activation energy of the flux that this defect carries, while it's dilute and in equilibrium with the perfect crystal. A strongly bound one soon fills its sites, and then gains less. Another defect may carry more.", "easiest_direction_less_the_perfect_crystal_eV": {"r²SCAN": -0.58, "PBEsol": -0.61, "RPBE": -0.58}, "agreement": "The methods agree on the sign. In r²SCAN, PBEsol and RPBE that flux has a lower activation energy along the boundary. They span 0.03 eV, or 5% of the largest."}, "log10_rates": {"about": "The common logarithm of (kT/h) exp(−E/kT), per second, with that migration barrier as E. The prefactor is assumed, and entropies and correlation are left out, so it may be off by a few powers of ten. It's for a defect that is already there.", "at_100_C": {"easiest direction": {"r²SCAN": -2.4, "PBEsol": -1.0, "RPBE": -1.2, "spread": 1.4}, "perfect crystal": {"r²SCAN": 2.1, "PBEsol": 3.6, "RPBE": 2.5, "spread": 1.5}}, "at_400_C": {"easiest direction": {"r²SCAN": 4.7, "PBEsol": 5.4, "RPBE": 5.4, "spread": 0.7}, "perfect crystal": {"r²SCAN": 7.2, "PBEsol": 8.0, "RPBE": 7.4, "spread": 0.8}}}}, "structures": {"of": "Ag in place of Al, with one Al vacancy, at the boundary, relaxed in r²SCAN", "cell_A": [[9.5995, 0.0, 0.0], [-2.3999, 9.4891, 0.0], [0.0, 0.0, 26.7024]], "boundary_at_z_A": 13.35, "symbols": "Cu Cu Cu Cu Cu Cu Cu Cu Cu Cu Cu Cu Al Al Al Al Al Al Al Al Al Al Al Al Al Al Al Al Cu Cu Cu Cu Cu Cu Cu Cu Cu Cu Cu Cu Cu Cu Cu Cu Cu Cu Cu Cu Cu Cu Cu Cu Cu Cu Cu Cu Cu Cu Cu Cu Cu Cu Cu Cu Cu Cu Cu Cu Cu Cu Cu Cu Al Al Al Al Al Al Al Al Al Al Al Al Al Al Al Al Al Al Al Al Al Al Al Al Al Al Al Al Al Al Al Al Al Al Al Al Al Al Al Al Al Al Al Al Al Al Al Al Al Al Al Al Al Al Al Al Al Al Al Al Al Al Al Al Al Al Al Al Al Al Al Al Al Al Al Al Al Al Al Al Al Al Al Al Al Al Al Al Al Al Al Al Al Al Ag", "lowest_form_A": [[1.2, 1.06, 0.0], [3.6, 1.06, 0.0], [5.97, 4.74, 1.99], [3.63, 4.74, 1.99], [3.63, 4.74, 24.72], [5.97, 4.74, 24.72], [6.0, 1.06, 0.0], [8.4, 1.06, 0.0], [10.77, 4.74, 1.99], [8.43, 4.74, 1.99], [8.43, 4.74, 24.72], [10.77, 4.74, 24.72], [4.8, 6.38, 0.0], [4.8, 3.39, 0.0], [2.4, 5.23, 0.0], [2.4, 8.3, 0.0], [4.8, 8.8, 1.51], [2.4, 2.55, 1.64], [2.4, 2.55, 25.06], [4.8, 8.8, 25.19], [9.6, 6.38, 0.0], [9.6, 3.39, 0.0], [7.2, 5.23, 0.0], [7.2, 8.3, 0.0], [9.6, 8.8, 1.51], [7.2, 2.55, 1.64], [7.2, 2.55, 25.06], [9.6, 8.8, 25.19], [5.99, 8.56, 3.8], [3.6, 8.56, 3.8], [1.2, 2.83, 5.74], [3.59, 2.83, 5.75], [3.59, 6.65, 7.65], [5.98, 6.66, 7.65], [3.58, 0.92, 9.57], [1.2, 0.91, 9.57], [3.59, 4.76, 11.41], [1.22, 4.72, 11.38], [5.97, 8.46, 13.35], [3.58, 8.41, 13.35], [1.22, 4.72, 15.32], [3.59, 4.75, 15.29], [1.19, 0.91, 17.14], [3.58, 0.92, 17.13], [5.98, 6.65, 19.05], [3.59, 6.65, 19.05], [3.59, 2.83, 20.95], [1.19, 2.83, 20.96], [3.6, 8.56, 22.9], [6.0, 8.56, 22.9], [10.79, 8.56, 3.8], [8.4, 8.56, 3.8], [6.0, 2.83, 5.75], [8.39, 2.83, 5.75], [8.38, 6.65, 7.64], [10.79, 6.65, 7.64], [8.37, 0.92, 9.57], [5.98, 0.94, 9.57], [8.37, 4.7, 11.44], [5.99, 4.72, 11.47], [10.79, 8.36, 13.35], [8.37, 8.41, 13.35], [6.0, 4.72, 15.23], [8.37, 4.7, 15.26], [5.98, 0.93, 17.13], [8.37, 0.92, 17.14], [10.79, 6.65, 19.06], [8.38, 6.65, 19.06], [8.39, 2.83, 20.96], [6.0, 2.84, 20.96], [8.4, 8.56, 22.9], [10.79, 8.56, 22.9], [4.8, 0.73, 2.25], [2.4, 6.95, 2.28], [4.8, 3.12, 3.53], [4.8, 6.3, 3.63], [2.4, 1.31, 4.09], [2.4, 4.5, 4.22], [2.39, 6.94, 5.4], [4.79, 0.59, 5.48], [4.79, 5.08, 6.03], [4.79, 8.28, 6.07], [2.39, 1.2, 7.31], [2.39, 4.4, 7.37], [2.39, 8.89, 7.91], [4.79, 2.56, 8.0], [4.8, 4.99, 9.2], [4.78, 8.17, 9.32], [2.41, 3.18, 9.77], [2.39, 6.36, 9.87], [4.79, 2.56, 11.14], [2.38, 8.76, 11.11], [4.79, 6.9, 11.76], [2.39, 0.66, 11.84], [2.4, 6.03, 13.35], [4.77, 1.1, 13.36], [2.39, 0.66, 14.87], [4.79, 6.9, 14.95], [2.37, 8.76, 15.6], [4.79, 2.56, 15.57], [2.39, 6.35, 16.83], [2.4, 3.18, 16.93], [4.78, 8.17, 17.39], [4.8, 4.99, 17.5], [4.79, 2.56, 18.71], [2.38, 8.89, 18.8], [2.39, 4.4, 19.33], [2.39, 1.19, 19.39], [4.79, 8.28, 20.63], [4.79, 5.08, 20.67], [4.8, 0.59, 21.22], [2.39, 6.94, 21.3], [2.4, 4.5, 22.48], [2.4, 1.31, 22.62], [4.8, 6.3, 23.07], [4.8, 3.12, 23.17], [2.4, 6.95, 24.42], [4.8, 0.73, 24.45], [9.6, 0.72, 2.25], [7.2, 6.95, 2.28], [9.6, 3.11, 3.52], [9.6, 6.3, 3.63], [7.2, 1.31, 4.09], [7.2, 4.5, 4.22], [7.19, 6.94, 5.4], [9.6, 0.59, 5.48], [9.59, 5.08, 6.02], [9.59, 8.28, 6.07], [7.18, 1.2, 7.31], [7.19, 4.41, 7.38], [7.19, 8.89, 7.9], [9.59, 2.55, 7.98], [9.58, 4.99, 9.17], [9.59, 8.16, 9.32], [7.17, 3.2, 9.78], [7.19, 6.33, 9.89], [9.59, 2.52, 11.03], [7.17, 8.75, 11.11], [9.58, 6.88, 11.74], [7.16, 0.71, 11.85], [6.87, 3.22, 13.35], [7.16, 6.09, 13.35], [9.68, 3.91, 13.35], [9.58, 1.15, 13.36], [7.16, 0.71, 14.86], [9.58, 6.88, 14.96], [7.17, 8.75, 15.6], [9.59, 2.52, 15.67], [7.19, 6.33, 16.82], [7.17, 3.2, 16.93], [9.59, 8.16, 17.39], [9.58, 4.99, 17.53], [9.59, 2.55, 18.72], [7.18, 8.89, 18.8], [7.19, 4.41, 19.33], [7.18, 1.2, 19.39], [9.59, 8.28, 20.63], [9.59, 5.08, 20.68], [9.6, 0.59, 21.23], [7.19, 6.93, 21.3], [7.2, 4.5, 22.48], [7.2, 1.31, 22.62], [9.6, 6.3, 23.08], [9.6, 3.12, 23.18], [7.2, 6.95, 24.42], [9.6, 0.73, 24.45], [2.78, 3.04, 13.36]], "top_of_the_easiest_route_A": [[1.2, 1.06, 0.0], [3.6, 1.06, 0.0], [5.97, 4.74, 1.99], [3.63, 4.74, 1.99], [3.63, 4.74, 24.72], [5.97, 4.74, 24.72], [6.0, 1.06, 0.0], [8.4, 1.06, 0.0], [10.77, 4.74, 1.99], [8.43, 4.74, 1.99], [8.43, 4.74, 24.72], [10.77, 4.74, 24.72], [4.8, 6.38, 0.0], [4.8, 3.39, 0.0], [2.4, 5.23, 0.0], [2.4, 8.3, 0.0], [4.8, 8.8, 1.51], [2.4, 2.55, 1.64], [2.4, 2.55, 25.06], [4.8, 8.8, 25.19], [9.6, 6.38, 0.0], [9.6, 3.39, 0.0], [7.2, 5.23, 0.0], [7.2, 8.3, 0.0], [9.6, 8.8, 1.51], [7.2, 2.55, 1.64], [7.2, 2.55, 25.06], [9.6, 8.8, 25.19], [5.98, 8.56, 3.79], [3.6, 8.56, 3.8], [1.18, 2.83, 5.76], [3.57, 2.82, 5.78], [3.57, 6.62, 7.62], [5.97, 6.63, 7.63], [3.57, 0.79, 9.5], [1.19, 0.89, 9.53], [3.59, 5.05, 11.4], [1.27, 4.71, 11.28], [6.01, 8.48, 13.38], [3.61, 8.5, 13.37], [1.22, 4.77, 15.37], [3.58, 4.77, 15.34], [1.2, 0.94, 17.14], [3.59, 0.95, 17.12], [6.0, 6.68, 19.07], [3.6, 6.68, 19.08], [3.6, 2.84, 20.96], [1.2, 2.85, 20.96], [3.61, 8.57, 22.91], [6.0, 8.57, 22.91], [10.78, 8.56, 3.78], [8.39, 8.56, 3.79], [5.97, 2.82, 5.76], [8.37, 2.82, 5.74], [8.37, 6.63, 7.61], [10.77, 6.62, 7.59], [8.37, 0.93, 9.56], [5.96, 0.94, 9.59], [8.38, 4.71, 11.38], [6.01, 4.76, 11.4], [10.82, 8.44, 13.34], [8.4, 8.43, 13.35], [6.02, 4.75, 15.29], [8.37, 4.75, 15.31], [6.0, 0.96, 17.14], [8.39, 0.95, 17.16], [10.8, 6.68, 19.07], [8.4, 6.68, 19.07], [8.4, 2.85, 20.96], [6.0, 2.85, 20.96], [8.41, 8.57, 22.91], [10.8, 8.57, 22.91], [4.8, 0.73, 2.25], [2.4, 6.95, 2.27], [4.78, 3.11, 3.54], [4.8, 6.3, 3.61], [2.38, 1.31, 4.09], [2.39, 4.49, 4.22], [2.38, 6.92, 5.38], [4.77, 0.59, 5.47], [4.78, 5.08, 5.99], [4.78, 8.27, 6.06], [2.36, 1.15, 7.29], [2.37, 4.38, 7.39], [2.38, 8.85, 7.88], [4.75, 2.53, 8.02], [4.78, 4.99, 9.17], [4.77, 8.19, 9.25], [3.55, 2.85, 10.64], [2.34, 6.4, 9.81], [2.42, 8.75, 11.1], [4.89, 7.04, 11.73], [2.37, 0.55, 11.77], [2.41, 6.11, 13.39], [4.73, 4.14, 13.31], [4.8, 1.27, 13.16], [2.4, 0.65, 14.87], [4.8, 6.95, 14.99], [2.41, 8.83, 15.57], [4.8, 2.53, 15.59], [2.4, 6.42, 16.85], [2.41, 3.2, 16.96], [4.8, 8.2, 17.42], [4.8, 5.02, 17.55], [4.8, 2.58, 18.72], [2.39, 8.91, 18.8], [2.4, 4.43, 19.35], [2.4, 1.22, 19.39], [4.8, 8.3, 20.65], [4.8, 5.1, 20.69], [4.81, 0.61, 21.23], [2.4, 6.95, 21.32], [2.4, 4.51, 22.48], [2.4, 1.32, 22.62], [4.8, 6.31, 23.08], [4.8, 3.13, 23.18], [2.4, 6.95, 24.42], [4.8, 0.73, 24.46], [9.6, 0.73, 2.24], [7.19, 6.95, 2.27], [9.59, 3.11, 3.52], [9.59, 6.31, 3.61], [7.18, 1.31, 4.08], [7.19, 4.48, 4.22], [7.17, 6.92, 5.38], [9.58, 0.59, 5.47], [9.56, 5.07, 5.98], [9.58, 8.26, 6.04], [7.16, 1.19, 7.32], [7.18, 4.39, 7.37], [7.17, 8.86, 7.88], [9.56, 2.53, 7.98], [9.56, 4.97, 9.13], [9.56, 8.1, 9.29], [7.13, 3.17, 9.79], [7.19, 6.36, 9.85], [9.65, 2.54, 11.02], [7.18, 8.76, 11.1], [9.63, 6.89, 11.75], [7.23, 0.71, 11.83], [7.21, 3.16, 13.31], [7.21, 6.12, 13.36], [9.68, 4.26, 13.33], [9.6, 1.21, 13.34], [7.21, 0.76, 14.86], [9.6, 6.94, 14.97], [7.2, 8.8, 15.6], [9.59, 2.56, 15.64], [7.19, 6.38, 16.85], [7.19, 3.21, 16.95], [9.6, 8.2, 17.41], [9.59, 5.02, 17.56], [9.6, 2.58, 18.73], [7.2, 8.91, 18.81], [7.2, 4.43, 19.34], [7.2, 1.22, 19.4], [9.6, 8.3, 20.64], [9.6, 5.1, 20.69], [9.6, 0.61, 21.24], [7.2, 6.95, 21.31], [7.2, 4.51, 22.48], [7.2, 1.32, 22.62], [9.6, 6.31, 23.08], [9.6, 3.12, 23.18], [7.2, 6.95, 24.43], [9.6, 0.73, 24.46], [2.38, 2.94, 13.22]]}, "run_times": ["search for forms and paths on the learned potential PET-MAD (167 atoms): 3,323 s on 16 vCPUs (Intel Xeon).", "r²SCAN relaxations of forms, paths and saddles in the DFT code, 15 runs (167 atoms): 20 to 79 s each on one H100.", "force constants on the learned potential PET-MAD, from which DFT's optimiser starts, 13 runs (167 atoms): 58 to 197 s each on 8 vCPUs (AMD EPYC, Intel Xeon).", "search for forms and paths on the learned potential PET-MAD, 10 runs (95 to 167 atoms): 2 to 890 s each on 8 vCPUs (AMD EPYC, Intel Xeon).", "r²SCAN single point, with a search for lower electronic states, in the DFT code, 17 runs (167 to 168 atoms): 29 to 43 s each on one H100.", "PBEsol stresses of the perfect crystal, for its lattice, in the DFT code (6 atoms): 51 s on 16 vCPUs (AMD EPYC).", "PBEsol single point, with a search for lower electronic states, in the DFT code, 6 runs (167 to 168 atoms): 17 to 23 s each on one H100.", "RPBE stresses of the perfect crystal, for its lattice, in the DFT code (6 atoms): 49 s on 16 vCPUs (AMD EPYC).", "RPBE single point, with a search for lower electronic states, in the DFT code, 6 runs (167 to 168 atoms): 19 to 25 s each on one H100.", "r²SCAN relaxations of forms, paths and saddles in the DFT code, 11 runs (95 atoms): 98 to 429 s each on 8 vCPUs (AMD EPYC 9755).", "r²SCAN single point, with a search for lower electronic states, in the DFT code, 9 runs (95 to 96 atoms): 247 to 496 s each on 8 vCPUs (AMD EPYC, AMD EPYC 9755).", "PBEsol single point, with a search for lower electronic states, in the DFT code, 4 runs (95 to 96 atoms): 120 to 223 s each on 8 vCPUs (AMD EPYC, AMD EPYC 9755).", "RPBE single point, with a search for lower electronic states, in the DFT code, 4 runs (95 to 96 atoms): 129 to 212 s each on 8 vCPUs (AMD EPYC, AMD EPYC 9755)."]}